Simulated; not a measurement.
{"formula": "Cs3Na2CeBr9", "space_group": "P-3m1", "property": "refractive index and optical absorption", "method": {"name": "r²SCAN+rVV10 by independent particles, moved to HSE06's gap, without excitons, local fields, phonons or spin–orbit coupling", "program": "dft", "known_error": "In our tests on 54 crystals with direct gaps over 1.2 eV, it missed the refractive index measured below the gap by 3% on average, while Abbe numbers were about a quarter too high, and absorption near the edge was often only half the measured."}, "notes": ["The onsets share the error of HSE06's gap. In our three tests on gaps that end in an empty f level, HSE06 without spin–orbit coupling lay 0 to 1.1 eV above the measured optical gap.", "The remaining notes are on the crystal's structure and ground state.", "r²SCAN leaves the 4f electron of trivalent Ce at the Fermi level, which can make an insulator a metal. A partly filled 4f shell has several states in r²SCAN, and a calculation can end in one that is up to 0.1 eV per atom above the lowest."], "caution": "Some of these results are doubtful; see the notes after them.", "structure": {"cell": {"a": 7.974, "c": 9.826}, "sites": [["Cs", "1a", 0, 0, 0], ["Cs", "2d", "1/3", "2/3", 0.2861], ["Na", "2d", "1/3", "2/3", 0.8487], ["Ce", "1b", 0, 0, 0.5], ["Br", "3e", 0.5, 0, 0], ["Br", "6i", 0.1649, 0.8351, 0.6607]], "relaxed_in": "r²SCAN+rVV10", "starting_structure": "a calculated one from the Alexandria database"}, "values": {"refractive_index_at_long_wavelengths": 1.84, "electronic_permittivity": 3.4, "refractive_index_at_589_nm": 2.03, "refractive_index_at_589_nm_by_polarisation": {"across c": 1.97, "along c": 2.16}, "birefringence_at_long_wavelengths": 0.055, "birefringence_at_589_nm": 0.189, "abbe_number": null, "onset_of_direct_absorption_at_1_per_μm_eV": 1.59, "onset_above_band_gap_eV": 0.19, "onset_of_direct_absorption_at_10_per_μm_eV": 2.25, "direct_absorption_at_589_nm_per_μm": 1.5, "efficiency_of_an_ideal_solar_cell_0.5_μm_thick_by_direct_absorption_percent": 24.0}, "ground_state": {"method": "r²SCAN+rVV10", "program": "dft", "energy_above_hull_meV_per_atom": 41, "magnetic_order": "none"}, "notes_on_the_results": {"notes": ["Every transition is moved up by 1.08 eV, which makes the least direct gap 1.40 eV, as in HSE06. That is also its band gap.", "The transition across r²SCAN+rVV10's least direct gap, at A, is forbidden or nearly so: its Kane energy 2|p|²/m is under 0.01 eV. No transition at that point up to 3.0 eV higher has a mean Kane energy of 1 eV.", "The polarisations' onsets lie close together: their spread, from where one reaches 1 per μm to where all do, is 0.03 eV.", "Up to 8 eV, the mean ε₂, smoothed by 0.1 eV, has 6 peaks, of which the lowest in energy and the most prominent are 1.7 at 2.5 eV, 1.2 at 3.2 eV, 1.4 at 4.9 eV and 2.5 at 7.0 eV.", "Light of 589 nm lies above the direct gap, so the index there is the real part of a complex one, which we haven't tested and which can change fast with the wavelength. The mean index doesn't rise from 656 nm to 486, where it is 1.92 and 1.58, so it has no Abbe number.", "Sunlight (AM1.5G) offers 32.8 mA/cm² above the band gap of 1.40 eV, of which a film 500 nm thick on a mirror, with no reflection at its front, absorbs 23.7. With only the radiative loss of a perfect absorber with that gap, a film's efficiency would be 24.0%. That is as uncertain as the absorption near the edge.", "The shift exceeds the gap that it corrects, so the strength of the absorption near the edge is uncertain. r²SCAN+rVV10 misplaces the f levels of Ce, so the transitions from or to them are unreliable.", "Spin–orbit coupling, which is left out, narrows the least direct gap by 0.26 eV, and may move the onsets by as much. The absorption at 589 nm could then be much stronger.", "The remaining notes are on the crystal's structure and ground state.", "In r²SCAN+rVV10, a gap as narrow as this crystal's is often half the real one, or less.", "Its Ce comes out tetravalent, with no moment, which is doubtful in a compound without N, O, F or Cl: in our tests Ce was trivalent in all 30 such compounds that had a gap and a measured structure, though most of their formulas ask for that. So the real crystal, if it exists, may have moments on Ce, and then a narrower gap or none, whatever the method's usual error."]}, "run_times": {"this_property": ["HSE06 single point with band energies (15 atoms, 36 k-points, bands at 3 k-points): 3.7 min on 16 vCPUs (Intel Xeon).", "r²SCAN+rVV10 single point with independent-particle optics (15 atoms, 100 k-points, 164 bands, k·p interpolation between the k-points): 48 s on 16 vCPUs (Intel Xeon).", "r²SCAN+rVV10 single point with independent-particle optics (15 atoms, 100 k-points, 1 k-point for the optics, 33 empty bands): 35 s on 16 vCPUs (Intel Xeon).", "Together these used 81 vCPU-minutes."]}}